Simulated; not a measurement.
{"formula": "MoN", "space_group": "P6_3mc", "property": "relaxed structure and ground state", "method": {"name": "SCAN", "program": "VASP 6.6.1", "in_general": "The crystal is relaxed with density functional theory in VASP, a plane-wave PAW code, using SCAN, a meta-GGA functional, with spin. DFT starts from a learned potential's guess (PET-MAD or PET-OMat) where that lies near the starting structure, and from the starting structure too where the guess goes far. A few collinear magnetic orders are tried wherever a moment survives, and the relaxation keeps the starting symmetry unless such an order lowers it. All this is at 0 K, for perfectly ordered crystals, without zero-point energy, spin–orbit coupling, a Hubbard U or long-range dispersion forces. VASP gives the energies, forces and stresses, and our own optimiser moves the atoms and the cell, with the stress corrected for the finite cutoff."}, "structure": {"cell": {"a": 5.72, "c": 5.641}, "sites": [["Mo", "2a", 0, 0, 0], ["Mo", "6c", 0.4855, 0.5145, 0.0054], ["N", "2b", "1/3", "2/3", 0.7294], ["N", "6c", 0.1666, 0.8334, 0.2618]], "relaxed_in": "SCAN", "starting_structure": "a measured one from the Crystallography Open Database", "before_relaxation": {"space_group": "P6_3mc", "cell": {"a": 5.737, "c": 5.619}, "sites": [["Mo", "2a", 0, 0, 0], ["Mo", "6c", 0.4885, 0.5115, 0], ["N", "2b", "1/3", "2/3", 0.73], ["N", "6c", 0.1676, 0.8324, 0.2575]]}}, "values": {"volume_Å3_per_atom": 9.99, "density_g_per_cm3": 9.14, "formation_energy_eV_per_atom": -0.486, "band_gap_eV": 0.0, "magnetic_order": "none"}, "measured": ["Measured at an unlisted temperature: a = 5.737 Å and c = 5.619 Å (Bull et al., Journal of Solid State Chemistry 177, 1488, 2004; COD 1532798). The relaxed volume is 0.2% smaller. In the measured cell, the relaxed fractional coordinates put every atom within 0.04 Å of its measured place."], "notes_on_the_results": {"notes": ["Relaxed MoN: space group P6_3mc, 16 atoms in the primitive cell, 9.99 Å³ per atom, 9.14 g/cm³", "Neighbours: Mo1 has 6 N (3 at 2.13 and 3 at 2.21 Å) and 8 Mo (2 at 2.82 and 6 at 2.86 Å) [MoN₆ octahedron, angles 80 to 98°]. Mo2 has 6 N at 2.15 to 2.21 Å and 8 Mo at 2.61 to 3.11 Å [MoN₆ octahedron, angles 81 to 105°]. N1 has 6 Mo (3 at 2.17 and 3 at 2.20 Å). N2 has 6 Mo (1 at 2.13, 2 at 2.15 and 3 at 2.21 Å).", "Formation energy: −0.486 eV per atom, from bcc Mo (space group Im-3m) and N₂ molecules.", "Magnetism: no moments. No lower state came from starting with parallel spins.", "Band gap (SCAN): none, so it is a metal. The density of states at the Fermi level, averaged over about 0.1 eV, is 0.34 per eV per atom."]}, "run_times": {"this_calculation": ["VASP, SCAN single point, 3 runs (16 atoms, light settings): from 6.4 min (6×6×6 k-mesh) to 16 min (6×6×6 k-mesh, spin-polarised) on 4 vCPUs (AMD EPYC), summing to 31 min.", "The learned potential PET-OMat, finite-difference Hessian to precondition DFT's relaxation, 2 runs (16 atoms): 8 to 16 s each on 4 vCPUs (AMD EPYC).", "VASP, SCAN relaxation, 2 runs (16 atoms): 8.2 min (7×7×7 k-mesh, 3 steps) and 14 min (162 k-points, 6 steps) on 16 vCPUs (AMD EPYC).", "VASP, SCAN single point with band energies (16 atoms, 7×7×7 k-mesh, bands at 84 k-points): 10 min on 16 vCPUs (AMD EPYC).", "Together these used 11 vCPU-hours."]}}